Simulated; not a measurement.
{"formula": "K3AsBr6", "space_group": "P2_1/c", "property": "Bader charges", "method": {"name": "r²SCAN+rVV10, with Bader's analysis of the density", "program": "our DFT code", "known_error": "In our tests on over 100 crystals, our DFT code's and VASP's mean charges of an element differed by 0.01 e in the median, and by about 0.3 e at most, in perchlorates, where our DFT code's match a calculation with all the electrons."}, "notes": ["A Bader charge is not an oxidation state: in a salt it's usually smaller, and in an alloy it also counts how the atoms share the space.", "Our own script averages the atoms' charges, and gives any maximum of the density on a bond between two like atoms of a non-metal or metalloid to those atoms.", "The remaining notes are on the crystal's structure and ground state.", "The gap of a halide in r²SCAN+rVV10 is typically 25 to 35% too narrow, by our tests."], "caution": "The crystal's structure or ground state is in some doubt; see the notes after the results.", "values": {"mean_charges_e": {"K": 0.85, "As": 1.1, "Br": -0.61}, "mean_basin_volumes_Å3": {"K": 21.8, "As": 15.8, "Br": 41.3}}, "structure": {"cell": {"a": 7.399, "b": 8.17, "c": 13.091, "beta": 123.69}, "sites": [["K", "2a", 0, 0, 0], ["K", "4e", 0.2136, 0.095, 0.7524], ["As", "2d", 0.5, 0, 0.5], ["Br", "4e", 0.1452, 0.1635, 0.4437], ["Br", "4e", 0.2837, 0.717, 0.4354], ["Br", "4e", 0.401, 0.0403, 0.2734]], "relaxed_in": "r²SCAN+rVV10", "starting_structure": "a calculated one from the Alexandria database"}, "ground_state": {"method": "r²SCAN+rVV10", "program": "our DFT code", "energy_above_hull_meV_per_atom": 23, "magnetic_order": "none"}, "notes_on_the_results": {"notes": ["The remaining notes are on the crystal's structure and ground state.", "Learned potentials relaxed some other structures of this formula and put them higher, and DFT didn't calculate them, so one may still be lower."]}, "run_times": {"this_property": ["Our DFT code, r²SCAN+rVV10 single point with Bader charges (20 atoms, 60 k-points): 16 s on 16 vCPUs (Intel Xeon)."]}}